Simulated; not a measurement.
{"step": "SiH2Cl* → SiHCl* + H*", "face": "MnP-type RhSi(011)", "about": "Part of a network of reactions for the thermal atomic layer deposition of RhSi on itself. The slab was cut from the crystal at rev-vdW-DF2's lattice (a = 5.570, b = 3.107, c = 6.393 Å), and is 7.0 Å thick, with its lowest 50% of atoms held and Si outermost. In rev-vdW-DF2 it had the lowest surface energy of 38 endings of 9 low-index faces that aren't polar, each in its smallest cell, at chemical potentials midway between those of the film's equilibria with its two neighbouring solids. In rev-vdW-DF2's tests of this slab with Cl, CO and an adatom, a finer k-mesh than the energies' moved an energy of adsorption by up to 0.02 eV (1.2%), and more held layers by 0.05 eV (3.8%), where the percentages are of those energies' mean size. The film is taken to be this form of the crystal, though it may grow in another, or be amorphous.", "method": "Plane-wave PAW DFT in our DFT code. rev-vdW-DF2 made the structures and vibrations, from starts that learned potentials proposed, and r²SCAN+rVV10, optB88-vdW and RPBE are single points on those structures. optB88-vdW is close kin to rev-vdW-DF2, so their agreement shows little, and RPBE has no dispersion, so it binds large fragments too weakly. A star marks what is adsorbed. Each fragment is alone in its cell on a clean face, where a film that grows is crowded and rough. Energies are electronic, with no zero-point energy unless they say so. The slab is Rh48Si48, with its lowest 48 atoms held, in a cell of 1.58 nm² by 22.5 Å, with a dipole correction. Its k-mesh is 2×2 shifted for structures and 2×2 shifted for energies, which are extrapolated from a Gaussian smearing of 0.2 eV. Each energy had a search for lower electronic states. rev-vdW-DF2's also tested for a magnet, and the other methods have spin only where it found one. Wavenumbers are with the slab held still, so by the reduced mass the stretch of a bond to one of its atoms is too low, by up to about half where that atom is much the lighter. Reactants and products are each at their lowest found, and apart, from runs that aren't among those timed here. Atoms count as bonded within 1.22 times the sum of their covalent radii plus 0.1 Å, and hollows of different stacking aren't told apart.", "search": "The learned potential PET-MAD began 18 scans and 40 guesses with the bonds half made, and refined the lowest, which it also tried at 24 other places. Another learned potential climbed from 32 copies of the lowest tops. DFT tried 3 of the lowest paths, and a lower one may exist. Moves between sites and conformers are taken to be faster than the step. One calculator jumped between all these structures, which is the likely cause of any warning on its trajectory's energy.", "known_errors": ["Against 15 barriers of small molecules on Ru, Rh, Ir and NiAl, derived from measurements (three are those of functionals that match molecular beams, one of them RPBE), the mean absolute error was 0.41 eV (46% of the mean size) in rev-vdW-DF2, 0.50 (55%) in r²SCAN+rVV10, 0.35 (39%) in optB88-vdW and 0.16 (18%) in RPBE. On average rev-vdW-DF2 put the 7 from the gas 0.56 eV (77%) too low, the 5 splittings on the surface 0.29 eV (31%) too low and the 3 recombinations 0.28 eV (22%) too high. In rev-vdW-DF2, 29 differences between them of over 0.2 eV (0.87 on average) were 58% off, and 86% had the right sign. So rev-vdW-DF2 missed our pass mark (0.2 eV and 25%, with differences under 50% off and 85% right in sign). RPBE met it. Trends between faces are barely tested. No measured case had a halogen, a precursor or a large ligand, or was on Mo or a silicide.", "A random 162 steps were searched again on PET-MAD alone, about three times as hard and from another seed. In rev-vdW-DF2 its top was over 0.1 eV lower (about 14% of a typical barrier) in 24, and that much higher in 11. Only 10 of the lower ones were converged saddles that lead to the products, and those were at most 0.5 eV lower.", "As a test of the program alone, VASP made r²SCAN+rVV10 single points on the same structures for 1099 steps of smaller fragments without spin. Its barriers differed from our DFT code's by a mean 0.004 eV (0.6% of their mean size), and by at most 0.03."], "outcome": "The top is a saddle that was converged on DFT's forces, with a negative curvature along its mode. DFT relaxations from its two sides gave the structures before and after it. Those could stop at 0.05 eV/Å, so either may be a shelf and no true minimum.", "top_above_the_reactants_eV": {"rev-vdW-DF2": 0.4, "r²SCAN+rVV10": 0.44, "optB88-vdW": 0.41, "RPBE": 0.37, "range": "0.07 eV, 17% of their mean size (0.04 eV without RPBE)"}, "reaction_energy_eV": {"rev-vdW-DF2": -0.07, "r²SCAN+rVV10": -0.1, "optB88-vdW": -0.13, "RPBE": -0.14, "range": "0.07 eV, 64% of their mean size (0.06 eV without RPBE)", "signs": "agree"}, "rates": {"about": "By transition-state theory, at kT/h over the highest in free energy of the top and the two sides, with no tunnelling, diffusion or count of equivalent paths. Where two fragments meet, a constant is per site, and is to be multiplied by both coverages. The adsorbate's atoms vibrate harmonically on a rigid slab, with imaginary modes and those under 50 cm⁻¹ raised to that, which understates the entropy of what is loosely bound.", "°C": [200, 300, 400], "forward": {"rev-vdW-DF2_zero_point_change_to_the_top_eV": -0.07, "rev-vdW-DF2_prefactor_over_the_top_at_300_°C_per_s": "2.2e+13", "log10_rate_constant_per_s": {"rev-vdW-DF2": [9.8, 10.4, 10.9], "r²SCAN+rVV10": [9.3, 10.0, 10.6], "optB88-vdW": [9.6, 10.3, 10.8], "RPBE": [10.1, 10.7, 11.2], "range": [0.8, 0.7, 0.6], "range_without_RPBE": [0.5, 0.4, 0.3]}}, "backward": {"rev-vdW-DF2_zero_point_change_to_the_top_eV": -0.07, "rev-vdW-DF2_prefactor_over_the_top_at_300_°C_per_s": "9.0e+12", "log10_rate_constant_per_s": {"rev-vdW-DF2": [8.6, 9.4, 10.0], "r²SCAN+rVV10": [7.9, 8.8, 9.5], "optB88-vdW": [7.9, 8.8, 9.5], "RPBE": [8.2, 9.1, 9.7], "range": [0.7, 0.6, 0.5], "range_without_RPBE": [0.7, 0.6, 0.5]}}}, "in_rev-vdW-DF2": {"apart": {"SiH2Cl*": "Si to 2 Rh; H to 1 Rh; Cl to 1 Si", "H*": "H to 1 Si", "SiHCl*": "Si to 2 Rh"}, "along_the_path": {"before": {"eV_against_the_top_on_the_structures_mesh": -0.4, "parting_Si1–H2_Å": 1.61, "bonded": "Si to 2 Rh; H to 1 Rh; Cl to 1 Si"}, "top": {"eV_against_the_top_on_the_structures_mesh": 0.0, "parting_Si1–H2_Å": 2.38, "bonded": "Si to 2 Rh; H to 1 Rh"}, "after": {"eV_against_the_top_on_the_structures_mesh": -0.06, "parting_Si1–H2_Å": 2.71, "bonded": "Si to 2 Rh; H to 2 Rh"}}, "at_the_top": {"bonds_to_the_slab_Å": {"Si1–Rh(s)": [2.32, 2.36], "H2–Rh(s)": [1.68]}, "own_bonds_Å": {"Si1–H3": 1.5, "Si1–Cl4": 2.13}, "bader_charge_e": 0.32, "bader_charges_e": {"Si1": 1.8, "H2": -0.12, "H3": -0.63, "Cl4": -0.73}, "work_function_eV": {"clean": 4.84, "with_it": 4.87}, "d_band_centre_of_the_bonded_atoms_when_clean_eV": -2.06, "largest_move_of_a_slab_atom_Å": 0.26, "wavenumbers_cm-1": "398i 34 67 142 241 319 365 466 542 763 1600 2118", "structure_Å": "Si1 0.00 0.00 1.36; H2 0.38 -2.29 0.86; H3 0.76 0.89 2.29; Cl4 -1.43 -0.84 2.68; Rh(s) -0.88 0.68 -0.68; Rh(s) 1.09 -1.29 -0.29"}}, "run_times": ["a search for a fragment's poses with the learned potential PET-MAD (100 atoms): 187 s on 16 vCPUs (AMD EPYC).", "a search for a step's saddles with the learned potential PET-MAD (100 atoms): 868 s on 16 vCPUs (AMD EPYC).", "rev-vdW-DF2 search for a saddle and its ends in our DFT code, with the learned potential PET-MAD choosing the steps, 2 runs (100 atoms): 542 to 547 s each on 16 vCPUs (AMD EPYC).", "rev-vdW-DF2 relaxation of a slab in our DFT code (96 atoms): 34 s on 16 vCPUs (AMD EPYC).", "rev-vdW-DF2 single point on a slab in our DFT code, with a search for lower electronic states, 3 runs (96 to 100 atoms): 20 to 226 s each on 16 vCPUs (AMD EPYC).", "r²SCAN+rVV10 single point on a slab in our DFT code, with a search for lower electronic states, 2 runs (96 to 100 atoms): 98 to 153 s each on 16 vCPUs (AMD EPYC).", "optB88-vdW single point on a slab in our DFT code, with a search for lower electronic states, 2 runs (96 to 100 atoms): 34 to 105 s each on 16 vCPUs (AMD EPYC, Intel Xeon).", "RPBE single point on a slab in our DFT code, with a search for lower electronic states, 2 runs (96 to 100 atoms): 19 to 31 s each on 16 vCPUs (AMD EPYC, Intel Xeon).", "searches for saddles and their ends with a learned potential, and not DFT (100 atoms): 6 s on one shared H100.", "rev-vdW-DF2 force constants of an adsorbate by finite differences in our DFT code (100 atoms): 583 s on 16 vCPUs (Intel Xeon)."]}